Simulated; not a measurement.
{"formula": "YBi(PO4)2", "space_group": "I-4m2", "property": "point defect", "of": {"defect": "Bi on Y's site"}, "method": {"name": "r²SCAN supercell at one k-point, searched from several starting structures in PBEsol, corrected for its size, and set against HSE06's band edges", "program": "VASP 6.6.1, with our DFT code for the band edges and the permittivity, and pydefect 0.10.1 for the correction"}, "notes": ["Charges from +2 to −4 were calculated, in a supercell of 72 atoms whose images lie 9.9 Å apart. There, at one mean-value k-point, away from Γ, VASP relaxed 27 defect structures with PBEsol, and then, with r²SCAN, the best at each charge that the defect held. A relaxation stops, often at its first step in the second functional, once it is predicted to gain under 4 meV more in the first or 8 meV in the second, and that gain is counted. One that runs out of steps may have up to 50 meV left. The size correction (after Kumagai and Oba) uses a static permittivity of 13.4 to 16.6 by axis.", "Only the nearest neighbours are listed, so longer bonds may be left out. In such a compound of Bi, HSE06's gap may be too wide as well as too narrow, and the levels' depths err with it. The edges' error also passes into the formation energies of charged states, and of those with a shallow or localised carrier.", "The remaining notes are on the crystal's structure and ground state.", "With spin–orbit coupling a gap in r²SCAN is usually too narrow, so it needn't be nearer the real one than the gap without."], "caution": "Some of these results are doubtful; see the notes after them.", "structure": {"cell": {"a": 7.015, "c": 6.11}, "sites": [["Y", "2a", 0, 0, 0], ["Bi", "2c", 0, 0.5, 0.25], ["P", "2b", 0, 0, 0.5], ["P", "2d", 0, 0.5, 0.75], ["O", "8i", 0.1696, 0, 0.6606], ["O", "8i", 0.3247, 0, 0.0966]], "relaxed_in": "r²SCAN", "starting_structure": "a calculated one, made by putting other elements into a structure from the Materials Project or the Crystallography Open Database and relaxing it with the learned potential PET-OMat"}, "values": {"host_band_gap_eV": 6.24, "stable_charges": [0, -4], "further_charges_may_be_stable": true, "transition_levels": [{"charges": "0/-4", "above_valence_band_eV": 4.87, "below_conduction_band_eV": 1.37}], "formation_energy_with_fermi_level_at_valence_band_top_eV": {"0": 0.08, "-1": 5.41, "-2": 9.82, "-3": 15.02, "-4": 19.55}, "formation_energy_with_fermi_level_in_mid_gap_eV": 0.08, "growth_for_these_energies": {"favours_the_defect": "most", "chemical_potentials_from_elements_at_0_K_eV": {"Bi": -1.56, "Y": -8.83}, "in_equilibrium_with": ["the phases into which the crystal would decompose, in its place", "solid BiPO₄ from the Materials Project", "solid YPO₄ from the Materials Project"]}, "capture_of_a_carrier": {"charge_before": -4, "captures": "hole", "zero_phonon_line_eV": 4.53, "relaxation_energy_eV": 0.88, "mean_phonon_energy_meV": 51, "huang_rhys_factor": 17.2, "classical_barrier_to_nonradiative_capture_eV": 3.76, "emission_peak_if_radiative_eV": 3.65, "emission_width_at_300_K_eV": 0.58}}, "ground_state": {"method": "r²SCAN", "program": "our DFT code", "energy_above_hull_meV_per_atom": 22, "magnetic_order": "none"}, "notes_on_the_results": {"notes": ["Aligned by the mean electrostatic potential, HSE06's valence-band top lies 0.58 eV below r²SCAN's, and its conduction-band bottom 0.23 eV above r²SCAN's, whose gap is 5.43 eV with the supercell's settings. These values leave out spin–orbit coupling, which narrows the ground state's gap by 1.26 eV. Unless it is said below, a deep level stays put while those edges move, so its depth changes by that edge's shift.", "The level (0/−4) takes more than one electron at once (negative U), and there the charge −1 lies 0.46 eV higher, −2 lies 0.01 eV higher and −3 lies 0.34 eV higher.", "At a charge of 0, it has 8 O at 2.40 to 2.45 Å, where Y had 8 O at 2.35 to 2.39 Å. At a charge of −4, it has 3 O at 2.35 to 2.86 Å, where Y had 8 O at 2.35 to 2.39 Å (of which 5 O are now 2.88 to 3.06 Å away), and lies 0.8 Å off the site, and 4 O atoms have moved 0.7 to 0.9 Å off their sites.", "At a charge of −2 it or the atoms near it can rearrange, but the best such structure that was found misses being stable by 0.01 eV where it comes nearest: it has 7 O at 2.32 to 2.75 Å, where Y had 8 O at 2.35 to 2.39 Å (of which 1 O is now 3.01 Å away), and lies 0.3 Å off the site, and one O atom has moved 1.1 Å away from the defect's site.", "These energies put the crystal 22 meV per atom above its competing phases of other formulas, which is within the functional's error, so it is taken as level with them, which narrows the chemical potentials' range or fixes them.", "At a charge of −4 the defect can capture a hole from the valence-band top, which frees 4.53 eV. The atoms then move, by 3.7 amu^½ Å in mass-weighted distance, and give 0.88 eV to phonons, so the emission peaks at 3.65 eV. Of that relaxation, 0.41 eV is the correction for the cell's size, mostly for the ions' polarisation beyond it. The motion and its forces are only those within the cell. By the forces that set off that motion, the phonons' mean energy is 51 meV, and so the Huang–Rhys factor is 17. That makes the band 0.50 eV wide at half its height in the cold, and 0.58 eV at 300 K. The two states' parabolas cross 3.8 eV up, which is the classical barrier to capture without light. Any error in HSE06's gap passes into these energies. This capture is at the level (−3/−4), 4.53 eV above the valence-band top and 1.71 eV below the conduction-band bottom. That isn't among the levels above, since the state at a charge of −3 misses being stable by 0.34 eV where it comes nearest. In that state, with one unpaired electron and 51% of the atoms' spin on one Bi, it has 4 O at 2.31 to 2.78 Å, where Y had 8 O at 2.35 to 2.39 Å (of which 4 O are now 2.95 to 3.09 Å away), and lies 0.7 Å off the site, and 2 O atoms have moved 0.8 to 0.9 Å away from the defect's site. Stiff modes rule the phonons' mean energy, so the Huang–Rhys factor is a lower bound. The hole is taken from its band's edge, though by this method it first traps itself in this crystal, by 0.34 eV, which would lower the zero-phonon line by as much. In our tests in GaN, this method's emission peaks were 0.15 to 0.9 eV too low.", "By a count of its electrons it could be a donor, but no run at a positive charge gave a state that is counted. r²SCAN's valence band lies above HSE06's, and may cover a donor level. So any level near that band may be wrong, and a positive charge may be stable.", "O₂ is taken as no richer than at 1000 K and 1 bar, and all else is at 0 K. With the Fermi level less than 1.36 eV below the conduction-band bottom its energy is below zero, so it would form until it had pushed the Fermi level back.", "The remaining notes are on the crystal's structure and ground state.", "Without spin–orbit coupling, a wide gap in r²SCAN of an oxide of Bi is typically within about 10% of the measured edge of absorption."], "on_the_method": {"known_error": "This sort of defect wasn't checked systematically, but donors' levels deeper than 0.1 eV were 0.4 eV from measured ones on average, and anion vacancies' 0.6 eV; formation energies were 0.5 eV off for Schottky and Frenkel pairs, nearly all in halides, and a like calculation of neutral oxygen vacancies was 0.8 eV off."}}, "run_times": {"this_property": ["Our DFT code, r²SCAN single point (12 atoms, 4×4×4 k-mesh): 8 s on 4 vCPUs (AMD EPYC).", "Our DFT code, HSE06 single point with band energies (12 atoms, 32 k-points, bands at 2 k-points): 12 s on 16 vCPUs (AMD EPYC).", "Our DFT code, r²SCAN single point with band energies (12 atoms, 5×5×5 k-mesh, bands at 4 k-points): 9 s on 4 vCPUs (Intel Xeon).", "Our DFT code, r²SCAN DFPT Γ-point phonons, permittivity and Born charges with their ground state (12 atoms, 4×4×4 k-mesh, further k-points of its own for the field's response): 21 s on 16 vCPUs (AMD EPYC).", "pydefect, finite-size charge corrections, 27 runs: 1 to 3 s each on 4 vCPUs, summing to 58 s.", "Its runs, timed or not, include those on the perfect crystal, and any on an element, but not those behind its hull of competing phases."]}}